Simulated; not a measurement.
{"formula": "BaHgSe2", "space_group": "Pmc2_1", "property": "relaxed structure and ground state", "method": {"name": "LAK", "program": "VASP 6.6.1", "in_general": "The crystal is relaxed with density functional theory in VASP, a plane-wave PAW code, using LAK, a meta-GGA functional, with spin. DFT starts from a learned potential's guess (PET-MAD or PET-OMat) where that lies near the starting structure, and from the starting structure too where the guess goes far. A few collinear magnetic orders are tried wherever a moment survives, and the relaxation keeps the starting symmetry unless such an order lowers it. All this is at 0 K, for perfectly ordered crystals, without zero-point energy, spin–orbit coupling, a Hubbard U or long-range dispersion forces. VASP gives the energies, forces and stresses, and our own optimiser moves the atoms and the cell, with the stress corrected for the finite cutoff."}, "structure": {"cell": {"a": 4.458, "b": 15.359, "c": 7.815}, "sites": [["Ba", "2a", 0, 0.1012, 0], ["Ba", "2a", 0, 0.39, 0.329], ["Hg", "2b", 0.5, 0.1444, 0.5007], ["Hg", "2b", 0.5, 0.3539, 0.8456], ["Se", "2a", 0, 0.2242, 0.6194], ["Se", "2b", 0.5, 0.0176, 0.2784], ["Se", "2b", 0.5, 0.2624, 0.1105], ["Se", "2b", 0.5, 0.4695, 0.6198]], "relaxed_in": "LAK", "starting_structure": "a measured one from the Crystallography Open Database", "before_relaxation": {"space_group": "Pmc2_1", "cell": {"a": 4.358, "b": 14.881, "c": 7.59}, "sites": [["Ba", "2a", 0, 0.1017, 0], ["Ba", "2a", 0, 0.3917, 0.322], ["Hg", "2b", 0.5, 0.1423, 0.5058], ["Hg", "2b", 0.5, 0.3504, 0.8371], ["Se", "2a", 0, 0.2247, 0.6183], ["Se", "2b", 0.5, 0.0166, 0.2766], ["Se", "2b", 0.5, 0.2608, 0.1106], ["Se", "2b", 0.5, 0.4703, 0.612]]}}, "values": {"volume_Å3_per_atom": 33.44, "density_g_per_cm3": 6.16, "formation_energy_eV_per_atom": -1.249, "band_gap_eV": 1.38, "least_direct_gap_eV": 1.42, "magnetic_order": "none"}, "measured": ["Measured at 153 K: a = 4.358 Å, b = 14.881 Å and c = 7.590 Å (Li et al., Journal of the American Chemical Society, 2016; COD 4125072). The relaxed volume is 8.7% larger. In the measured cell, the relaxed fractional coordinates put every atom within 0.07 Å of its measured place."], "notes_on_the_results": {"notes": ["Relaxed BaHgSe₂: space group Pmc2_1, 16 atoms in the primitive cell, 33.44 Å³ per atom, 6.16 g/cm³", "Neighbours: Ba1 has 7 Se at 3.36 to 3.52 Å. Ba2 has 7 Se (3 at 3.41, 2 at 3.42 and 2 at 3.51 Å). Hg1 has 4 Se (1 at 2.61, 2 at 2.71 and 1 at 3.30 Å) [HgSe₃ trigonal plane; 1 more Se at 3.55 Å]. Hg2 has 2 Se at 2.50 Å (169° apart) [3 more Se at 3.46 to 3.47 Å]. Se1 has 2 Hg at 2.71 Å (111° apart) and 2 Ba at 3.41 and 3.52 Å. Se2 has 2 Hg at 2.61 and 3.30 Å and 4 Ba (2 at 3.36 and 2 at 3.37 Å). Se3 and Se4 have 1 Hg at 2.50 Å and 4 Ba at 3.41 to 3.51 Å.", "Formation energy: −1.249 eV per atom, from bcc Ba (space group Im-3m), fcc Hg (space group Fm-3m, not its usual form) and trigonal Se (space group P3_121).", "Magnetism: no moments survive from a start with parallel spins.", "Band gap (LAK): 1.38 eV, indirect, from a point near k = (0.06, 0, 0) to the zone-boundary point k = (0, 0.5, 0). At their nearest, the two edges' k-points lie 0.22 Å⁻¹ apart. The least direct gap is 1.42 eV, at the zone-boundary point k = (0, 0.5, 0). Here k is in the reciprocal axes of the conventional cell."]}, "run_times": {"this_calculation": ["VASP, LAK single point (16 atoms, 12 k-points, spin-polarised, light settings): 12 min on 4 vCPUs (AMD EPYC).", "VASP, LAK single point (16 atoms, 48 k-points): 4.0 min on 16 vCPUs (AMD EPYC).", "The learned potential PET-OMat, finite-difference Hessian to precondition DFT's relaxation (16 atoms): 10 s on 4 vCPUs (AMD EPYC).", "VASP, LAK relaxation (16 atoms, 12 k-points, 8 steps): 14 min on 16 vCPUs (AMD EPYC).", "VASP, LAK single point with band energies (16 atoms, 24 k-points, bands at 45 k-points): 12 min on 16 vCPUs (AMD EPYC).", "Together these used 8.7 vCPU-hours."]}}